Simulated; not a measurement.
{"formula": "C16H12CoO6", "space_group": "P2_1/c", "property": "refractive index and optical absorption", "method": {"name": "r²SCAN+rVV10 by independent particles, moved to HSE06's gap, without excitons, local fields, phonons or spin–orbit coupling", "program": "dft", "known_error": "We have no test on magnets, and in our tests on 54 other crystals with direct gaps over 1.2 eV, it missed the refractive index measured below the gap by 3% on average."}, "notes": ["The onsets share the error of HSE06's gap. In our tests on 44 magnetic insulators of 3d metals, HSE06 missed the measured gap, mostly an edge of absorption, by 0.7 eV on average, and was usually too wide.", "Coordinates of k are in the reciprocal axes of the conventional cell.", "The remaining notes are on the crystal's structure and ground state.", "Without a U, the gap in r²SCAN+rVV10 of a compound with moments on an open d shell can be several times too narrow.", "r²SCAN+rVV10 can choose the wrong magnetic order, or give one to a crystal that really has none."], "caution": "Some of these results are doubtful; see the notes after them.", "structure": {"cell": {"a": 11.844, "b": 6.478, "c": 8.604, "beta": 95.05}, "sites": [["Co", "2a", 0, 0, 0], ["H", "4e", 0.0817, 0.0641, 0.4666], ["H", "4e", 0.1815, 0.1552, 0.6188], ["H", "4e", 0.229, 0.0563, 0.4407], ["H", "4e", 0.3124, 0.6063, 0.7263], ["H", "4e", 0.3569, 0.2356, 0.0452], ["H", "4e", 0.4997, 0.6945, 0.8476], ["C", "4e", 0.1137, 0.7166, 0.2508], ["C", "4e", 0.1625, 0.1413, 0.493], ["C", "4e", 0.2267, 0.6419, 0.3215], ["C", "4e", 0.2421, 0.0395, 0.9103], ["C", "4e", 0.3229, 0.7577, 0.2993], ["C", "4e", 0.3488, 0.096, 0.9766], ["C", "4e", 0.4293, 0.7055, 0.3677], ["C", "4e", 0.4442, 0.5281, 0.4603], ["O", "4e", 0.0239, 0.6738, 0.3119], ["O", "4e", 0.1168, 0.6744, 0.6293], ["O", "4e", 0.1485, 0.1577, 0.9243]], "relaxed_in": "r²SCAN+rVV10", "starting_structure": "a measured one from the Crystallography Open Database"}, "values": {"refractive_index_at_long_wavelengths": 1.78, "electronic_permittivity": 3.18, "refractive_index_at_589_nm": 1.83, "refractive_index_at_589_nm_by_polarisation": {"at 13° from c": 1.67, "along b": 1.76, "at 19° from a": 2.04}, "birefringence_at_long_wavelengths": 0.312, "birefringence_at_589_nm": 0.365, "abbe_number": 21, "onset_of_direct_absorption_at_1_per_μm_eV": 3.44, "onset_above_band_gap_eV": 0.26, "onset_of_direct_absorption_at_10_per_μm_eV": 4.64, "direct_absorption_at_589_nm_per_μm": 0, "efficiency_of_an_ideal_solar_cell_0.5_μm_thick_by_direct_absorption_percent": 1.3}, "ground_state": {"method": "r²SCAN+rVV10", "program": "dft", "energy_above_hull_meV_per_atom": 219, "magnetic_order": "antiferromagnetic", "kind_of_order_is_decided_in_this_method": false}, "notes_on_the_results": {"notes": ["Every transition is moved up by 1.86 eV, which makes the least direct gap 3.26 eV, as in HSE06. The band gap in HSE06 is 3.18 eV, and without phonons nothing is absorbed between the two.", "The transition across r²SCAN+rVV10's least direct gap, at the zone-boundary point k = (0.5, 0.5, −0.5), is forbidden or nearly so: its Kane energy 2|p|²/m is under 0.01 eV. The first transition at that point whose mean Kane energy is 1 eV or more lies 1.38 eV higher.", "Some polarisation reaches 1 per μm at 3.39 eV, and at 4.63 eV all of them do, a spread of 1.24 eV. The first polarisation lies perpendicular to the bc plane and the last at 27° from c, 64° apart. In between, the strongest absorption falls back to 1.7 per μm, at 3.76 eV.", "Up to 10 eV, the mean ε₂, smoothed by 0.1 eV, has 6 peaks, of which the lowest in energy and the most prominent are 4.6 at 4.9 eV, 2.2 at 5.7 eV, 2.8 at 6.5 eV and 2.7 at 7.7 eV.", "Sunlight (AM1.5G) offers 1.1 mA/cm² above the band gap of 3.18 eV, of which a film 500 nm thick on a mirror, with no reflection at its front, absorbs 0.5 by direct transitions. With only the radiative loss of a perfect absorber with that gap, a film's efficiency would be 1.3%. That is as uncertain as the absorption near the edge.", "The shift exceeds the gap that it corrects, so the strength of the absorption near the edge is uncertain. Where that absorption is strong, the index is uncertain too, even at long wavelengths. In a magnet one shift for all transitions is crude, and those within an ion's own shell, which colour many such crystals, are missing."]}, "run_times": {"this_property": ["HSE06 single point with band energies (70 atoms, 12 k-points, bands at 7 k-points, spin-polarised): 2.7 min on 32 vCPUs (AMD EPYC).", "r²SCAN+rVV10 single point with independent-particle optics (70 atoms, 60 k-points, 30-point k-mesh for the optics, 302 bands, k·p interpolation between the k-points, spin-polarised): 4.9 min on 16 vCPUs (AMD EPYC).", "r²SCAN+rVV10 single point with independent-particle optics, with its SCF unconverged, 2 runs (70 atoms, 60 k-points, 1 k-point for the optics, 93 empty bands, spin-polarised): 8.8 to 22 min each on 16 vCPUs (AMD EPYC).", "r²SCAN+rVV10 single point with independent-particle optics (70 atoms, 60 k-points, 1 k-point for the optics, 93 empty bands, spin-polarised): 9.7 min on 32 vCPUs (AMD EPYC).", "Together these used 16 vCPU-hours."]}}